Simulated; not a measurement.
{"formula": "Ba3MgPt2O9", "space_group": "P-3m1", "property": "Bader charges", "method": {"name": "r²SCAN, with Bader's analysis of the density", "program": "our DFT code", "known_error": "In our tests on over 100 crystals, our DFT code's and VASP's mean charges of an element differed by 0.01 e in the median, and by about 0.3 e at most, in perchlorates, where our DFT code's match a calculation with all the electrons."}, "notes": ["Sites are numbered by element in the order of the structure's list, and are given only where an element's atoms differ by 0.05 e or more.", "A Bader charge is not an oxidation state: in a salt it's usually smaller, and in an alloy it also counts how the atoms share the space.", "Our own script averages the atoms' charges, and gives any maximum of the density on a bond between two like atoms of a non-metal or metalloid to those atoms.", "Electrons between the atoms, as in an electride, count as an atom's unless the density has a maximum there.", "The values leave out spin–orbit coupling.", "The remaining notes are on the crystal's structure and ground state.", "Without a U, r²SCAN can turn an insulating oxide or halide with moments into a metal.", "r²SCAN can give a metal moments that are too large, or that the real one lacks, and can choose the wrong order."], "caution": "The crystal's structure or ground state is in some doubt; see the notes after the results.", "values": {"mean_charges_e": {"Ba": 1.59, "Mg": 1.78, "Pt": 1.79, "O": -1.13}, "charges_of_unlike_sites_e": {"O1": -1.09, "O2": -1.15}, "mean_basin_volumes_Å3": {"Ba": 20.9, "Mg": 4.6, "Pt": 11.4, "O": 12.1}}, "structure": {"cell": {"a": 5.725, "c": 7.015}, "sites": [["Ba", "1a", 0, 0, 0], ["Ba", "2d", "1/3", "2/3", 0.334], ["Mg", "1b", 0, 0, 0.5], ["Pt", "2d", "1/3", "2/3", 0.83], ["O", "3e", 0.5, 0, 0], ["O", "6i", 0.1719, 0.8281, 0.6722]], "relaxed_in": "r²SCAN", "starting_structure": "a calculated one from the Alexandria database"}, "ground_state": {"method": "r²SCAN", "program": "our DFT code", "energy_above_hull_meV_per_atom": 51, "magnetic_order": "ferromagnetic"}, "notes_on_the_results": {"notes": ["The remaining notes are on the crystal's structure and ground state.", "The crystal lies 51 meV per atom above another structure of this formula, one built by analogy with a form of Ba₃MgIr₂O₉, in space group P6_3/mmc.", "The Pt ions lie on a symmetry axis and, by a rough count from the net moment, may have their d level partly filled. Uniform strains that split it led to no clearly lower state, but no run started from a Jahn–Teller distortion that alternates from ion to ion. So r²SCAN could have missed a gap that needs such a distortion, or an order of the orbitals or charges.", "The ground state's Fermi level lies about 0.3 eV below a gap of about 0.5 eV, with 2 holes between them for every 15 atoms.", "The moments vanish in a run with spin–orbit coupling, so the magnetic order that is given may exist only without it."]}, "run_times": {"this_property": ["Our DFT code, r²SCAN single point with Bader charges (15 atoms, 576 k-points, spin-polarised): 33 s on 16 vCPUs (AMD EPYC)."]}}